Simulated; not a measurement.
{"formula": "Sr3Cu2Zn2Sb4", "space_group": "P-3m1", "property": "relaxed structure and formation energy", "method": {"name": "r²SCAN+rVV10", "program": "dft"}, "notes": ["A learned potential took the relaxation's first steps, and DFT finished it. No distortion of lower symmetry was looked for, except any that an order of spins or orbitals brings, so the crystal may be unstable against one.", "The values with spin–orbit coupling rest on a further run, with no atom moved. All the others leave it out.", "The hull is built from a list of measured and predicted phases of these elements, in the same method. Most of those were relaxed by a learned potential and then loosely by DFT, which in a few left the potential's cell as it was.", "In our tests the cohesive energies of 22 transition metals missed by 0.4 eV per atom on average, and a compound carries its elements' errors in proportion.", "A label such as Sr1 counts that element's sites, in the structure's order.", "Our list of phases has no other structure of this formula, so none was compared."], "caution": "Some of these results are doubtful; see the notes after them.", "values": {"formation_energy_eV_per_atom": -0.725, "energy_above_hull_meV_per_atom": 0, "cohesive_energy_eV_per_atom": 3.33, "band_gap_eV": 0.0, "states_at_fermi_level_per_eV_per_atom": 0.02, "unenhanced_sommerfeld_coefficient_mJ_per_K2_per_mol_of_atoms": 0.06, "density_g_per_cm3": 5.81, "volume_Å3_per_atom": 26.16, "magnetic_order": "none", "formation_energy_with_spin_orbit_eV_per_atom": -0.724, "band_gap_with_spin_orbit_eV": 0.0, "states_at_fermi_level_with_spin_orbit_per_eV_per_atom": 0.02, "dimensions_of_bonding": 3, "is_polar": false, "nearest_neighbours_Å": {"Cu–Sb": 2.6, "Zn–Sb": 2.69, "Sr–Sb": 3.32}, "neighbours": {"Sr1": "6 Sb at 3.40 Å and 6 Cu at 3.42 Å", "Sr2": "6 Sb (3 at 3.32 and 3 at 3.41 Å), 3 Cu at 3.39 Å and 3 Zn at 3.81 Å", "Cu": "3 Sb at 2.60 Å and 6 Sr (3 at 3.39 and 3 at 3.42 Å)", "Zn": "4 Sb (3 at 2.69 and 1 at 2.78 Å), 3 Zn at 3.31 Å and 3 Sr at 3.81 Å", "Sb1": "4 Zn (3 at 2.69 and 1 at 2.78 Å) and 3 Sr at 3.32 Å", "Sb2": "3 Cu at 2.60 Å and 6 Sr (3 at 3.40 and 3 at 3.41 Å)"}, "lowest_mixture_of_other_formulas": [{"formula": "SrCuSb", "space_group": "P6_3/mmc", "share_of_atoms": 0.545, "formation_energy_eV_per_atom": -0.83, "structure_is_from": "the Materials Project"}, {"formula": "SrZn2Sb2", "space_group": "P-3m1", "share_of_atoms": 0.455, "formation_energy_eV_per_atom": -0.593, "structure_is_from": "the Materials Project"}], "energy_above_that_mixture_meV_per_atom": -2}, "structure": {"cell": {"a": 4.495, "c": 16.445}, "sites": [["Sr", "1a", 0, 0, 0], ["Sr", "2c", 0, 0, 0.2679], ["Cu", "2d", "1/3", "2/3", 0.1354], ["Zn", "2d", "1/3", "2/3", 0.5627], ["Sb", "2d", "1/3", "2/3", 0.3935], ["Sb", "2d", "1/3", "2/3", 0.8664]], "relaxed_in": "r²SCAN+rVV10", "before_relaxation": {"source": "a calculated one from the Open Quantum Materials Database", "space_group": "P-3m1", "cell": {"a": 4.548, "c": 16.571}, "sites": [["Sr", "1a", 0, 0, 0], ["Sr", "2c", 0, 0, 0.2676], ["Cu", "2d", "1/3", "2/3", 0.1355], ["Zn", "2d", "1/3", "2/3", 0.5633], ["Sb", "2d", "1/3", "2/3", 0.3931], ["Sb", "2d", "1/3", "2/3", 0.8665]]}}, "notes_on_the_results": {"notes": ["The states at the Fermi level are averaged over about 0.1 eV. Its bands overlap so little that this average may be what gives it most of them, so they and the Sommerfeld coefficient are only rough.", "The formation energy is relative to fcc Sr (ferromagnetic in r²SCAN+rVV10, unlike the real metal; the moments lower that metal by about 8 meV per Sr atom), fcc Cu, hcp Zn and rhombohedral Sb.", "The relaxed crystal is itself among the listed phases, one from our own calculations.", "No lower state came from starting with parallel spins.", "It has no gap, as the valence and conduction bands overlap, by at least 0.14 eV.", "With spin–orbit coupling any gap is at most 0.04 eV.", "Its bands, in r²SCAN+rVV10, touch or overlap only slightly, and that functional can close a real gap."], "on_the_method": {"known_error": "On compounds with a large volume per atom in our tests, it missed measured formation enthalpies by 0.06 eV per atom and volumes by 1.7% on average. Its competing phases and elements may have used any of our builds. Put on one zero, their energies agreed within 0.13 meV per atom in nine of ten, but about one magnetic run in fifty ended in another state."}}, "run_times": {"relaxation_and_ground_state": ["The learned potential PET-MAD, first guess at the structure, which DFT may not use (11 atoms): 13 s on 4 vCPUs (AMD EPYC).", "r²SCAN+rVV10 single point, 2 runs (11 atoms): 11 s (36 k-points, spin-polarised) and 12 s (144 k-points, light settings) on 4 vCPUs (AMD EPYC).", "r²SCAN+rVV10 single point, 3 runs (11 atoms): from 7 s (144 k-points, spin-polarised, light settings) to 9 s (363 k-points) on 16 vCPUs (AMD EPYC), summing to 24 s.", "r²SCAN+rVV10 relaxation (11 atoms, 192 k-points, 5 steps): 13 s on 16 vCPUs (AMD EPYC).", "r²SCAN+rVV10 single point with band energies, 4 runs (11 atoms, 225 k-points): from 6 s (bands at 21 k-points) to 32 s (bands at 356 k-points) on 16 vCPUs (AMD EPYC), summing to 61 s.", "r²SCAN+rVV10 single point with density of states (11 atoms, 98 k-points, 784-point k-mesh for the density of states): 8 s on 16 vCPUs (AMD EPYC).", "r²SCAN+rVV10+SOC single point with density of states (11 atoms, 98 k-points, 784-point k-mesh for the density of states): 2.2 min on 16 vCPUs (AMD EPYC).", "r²SCAN+rVV10+SOC single point with band energies (11 atoms, 98 k-points, bands at 10 k-points): 10 s on 16 vCPUs (AMD EPYC).", "Together these used 68 vCPU-minutes."]}}